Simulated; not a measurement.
{"formula": "Li4GeIrO6", "space_group": "C2", "property": "relaxed structure and formation energy", "method": {"name": "r²SCAN", "program": "Our DFT code, and our DFT code for spin–orbit coupling, in r²SCAN's locally collinear form", "known_error": "On oxides and halides in our tests, it missed measured formation enthalpies by 0.07 eV per atom and volumes by 1% on average. Its competing phases and elements may have used any of our builds. Put on one zero, their energies agreed within 0.13 meV per atom in nine of ten, but about one magnetic run in fifty ended in another state."}, "notes": ["A learned potential took the relaxation's first steps, and DFT finished it. No distortion of lower symmetry was looked for, except any that an order of spins or orbitals brings, so the crystal may be unstable against one.", "The values with spin–orbit coupling rest on a further run, with no atom moved and the spins started along c. All the others leave it out. In our tests on six compounds, our DFT code and VASP differed by 0.01 eV per atom on average in the coupling's effect on the formation energy.", "The hull is built from a list of measured and predicted phases of these elements, in the same method. Most of those were relaxed by a learned potential and then loosely by DFT, which in a few left the potential's cell as it was.", "In our tests the cohesive energies of 22 transition metals missed by 0.4 eV per atom on average, and a compound carries its elements' errors in proportion.", "A label such as Li1 counts that element's sites, in the structure's order.", "Our list of phases has no other structure of this formula, so none was compared.", "Its gap is called direct or indirect in the zone of the magnetic cell, which is twice as large as the crystal's primitive cell and folds its bands.", "Its two gaps alone don't show whether spin–orbit coupling has inverted the bands.", "The magnetic orders were compared without spin–orbit coupling, which is strong on Ir, and can change which is lowest.", "r²SCAN can choose the wrong magnetic order, or give one to a crystal that really has none."], "caution": "Some of these results are doubtful; see the notes after them.", "structure": {"cell": {"a": 5.124, "b": 8.726, "c": 5.053, "beta": 110.35}, "sites": [["Li", "2a", 0, 0, 0], ["Li", "2a", 0, 0.3208, 0], ["Li", "2a", 0, 0.6697, 0], ["Li", "2b", 0, 0.168, 0.5], ["Ge", "2b", 0, 0.4962, 0.5], ["Ir", "2b", 0, 0.8342, 0.5], ["O", "4c", 0.2241, 0.657, 0.7272], ["O", "4c", 0.2348, 0.4892, 0.2756], ["O", "4c", 0.2397, 0.3451, 0.7297]], "relaxed_in": "r²SCAN", "before_relaxation": {"source": "a calculated one from the Open Quantum Materials Database", "space_group": "C2", "cell": {"a": 5.1, "b": 8.81, "c": 5.032, "beta": 110.05}, "sites": [["Li", "2a", 0, 0, 0], ["Li", "2a", 0, 0.3216, 0], ["Li", "2a", 0, 0.6622, 0], ["Li", "2b", 0, 0.1615, 0.5], ["Ge", "2b", 0, 0.4939, 0.5], ["Ir", "2b", 0, 0.8283, 0.5], ["O", "4c", 0.2268, 0.6542, 0.7319], ["O", "4c", 0.2365, 0.4896, 0.2724], ["O", "4c", 0.2423, 0.3404, 0.7306]]}}, "values": {"formation_energy_eV_per_atom": -1.832, "energy_above_hull_meV_per_atom": 17, "cohesive_energy_eV_per_atom": 4.69, "band_gap_eV": 0.31, "gap_is_direct": false, "least_direct_gap_eV": 0.32, "density_g_per_cm3": 6.09, "volume_Å3_per_atom": 8.83, "magnetic_order": "antiferromagnetic", "kind_of_order_is_decided_in_this_method": true, "net_moment_μB_per_formula_unit": 0.0, "formation_energy_with_spin_orbit_eV_per_atom": -1.845, "band_gap_with_spin_orbit_eV": 0.46, "dimensions_of_bonding": 3, "is_polar": true, "nearest_neighbours_Å": {"Ge–O": 1.9, "Ir–O": 1.97, "Li–O": 2.05}, "neighbours": {"Li1, Li2 and Li3": "6 O at 2.05 to 2.26 Å [LiO₆ octahedron, uneven bonds, angles 80 to 99°]", "Li4": "6 O (2 at 2.06, 2 at 2.11 and 2 at 2.12 Å) [LiO₆ octahedron, angles 80 to 96°]", "Ge": "6 O (2 at 1.90 and 4 at 1.92 Å) [GeO₆ octahedron, angles 86 to 92°]", "Ir": "6 O (2 at 1.97, 2 at 2.03 and 2 at 2.05 Å) [IrO₆ octahedron, angles 81 to 96°]", "O1, O2 and O3": "1 Ge at 1.90 to 1.92 Å, 1 Ir at 1.97 to 2.05 Å and 4 Li at 2.05 to 2.26 Å"}, "shortest_distances_of_other_pairs_Å": {"Li–Li": 2.8, "Li–Ge": 2.86, "Li–Ir": 2.91, "Ge–Ir": 2.93}, "lowest_mixture_of_other_formulas": [{"formula": "Li4GeO4", "space_group": "Cmcm", "share_of_atoms": 0.75, "formation_energy_eV_per_atom": -2.148, "structure_is_from": "the Materials Project"}, {"formula": "IrO2", "space_group": "P4_2/mnm", "share_of_atoms": 0.25, "formation_energy_eV_per_atom": -0.949, "structure_is_from": "the Materials Project"}], "energy_above_that_mixture_meV_per_atom": 17}, "notes_on_the_results": {"notes": ["Through their 6 O, Li1 to Li3 each share edges with 8 Li, 2 Ge and 2 Ir, and corners with 2 Li (Li–O–Li 170 to 172°), 2 Ge and 2 Ir. Through its 6 O, Li4 shares edges with 6 Li, 3 Ge and 3 Ir, and corners with 6 Li (Li–O–Li 170 to 172°). Through its 6 O, Ge shares edges with 9 Li and 3 Ir, and corners with 6 Li. Through its 6 O, Ir shares edges with 9 Li and 3 Ge, and corners with 6 Li.", "The formation energy is relative to bcc Li, diamond Ge, fcc Ir and O₂ molecules.", "Without a U, the gap in r²SCAN of a compound with moments on an open d shell can be several times too narrow.", "Spin–orbit coupling takes its largest spin moment from 0.47 to 0.19 μB.", "The two runs' gaps are 0.46 eV with the coupling and 0.33 eV without it. The gap with the coupling is given as it stands, so its difference from the ground state's own gap includes the change of PAW data. The spins' common axis was held where it started, and another may be lower in energy.", "With spin–orbit coupling, Ir's spin density can point many ways within each atom, and r²SCAN has no unique form for that. The run with it takes the locally collinear form, which follows the spin's direction at each point. The gap and Ir's spin can depend strongly on that choice, and on the code. The projected form, which is our DFT code's default and takes only the spin along one axis, tends to give narrower gaps, and the multicollinear form wider ones. None is known to be the most accurate. We haven't tested this form's energies or densities of states against another code."]}, "run_times": {"relaxation_and_ground_state": ["The learned potential PET-MAD, first guess at the structure, which DFT may not use (12 atoms): 13 s on 4 vCPUs (AMD EPYC).", "Our DFT code, r²SCAN single point, 2 runs (12 atoms): 22 s (294 k-points, light settings) and 40 s (100 k-points, spin-polarised) on 4 vCPUs (Intel Xeon).", "Our DFT code, r²SCAN single point, 13 runs (spin-polarised): from 8 s (12 atoms, 288 k-points, light settings) to 98 s (48 atoms, 72 k-points, light settings) on 16 vCPUs, summing to 6.4 min.", "Our DFT code, r²SCAN relaxation (12 atoms, 360 k-points, spin-polarised, 10 steps): 51 s on 16 vCPUs (Intel Xeon).", "Our DFT code, r²SCAN single point with band energies, 2 runs (24 atoms, 432 k-points, spin-polarised): 63 s (bands at 32 k-points) and 96 s (bands at 181 k-points) on 16 vCPUs (Intel Xeon).", "Our DFT code, r²SCAN single point with band energies (24 atoms, 60 k-points, bands at 13 k-points, spin-polarised): 30 s on 4 vCPUs (Intel Xeon).", "Our DFT code, r²SCAN+SOC single point with band energies (24 atoms, 60 k-points, bands at 13 k-points, with a search for the band edges over many further k-points): 4.9 min on 4 vCPUs (Intel Xeon).", "Together these used 3.1 vCPU-hours."]}}